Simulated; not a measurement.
{"material": "monolayer WSSe (S side down) on Td-MoTe₂", "family": "contacts to monolayer semiconductors", "design": {"channel": "S-down-WSSe", "contact": "Td-MoTe2", "face": null}, "system": "monolayer WSSe (S side down) on Td-MoTe₂", "channel": "WSSe (S side down)", "contact": "Td-MoTe₂", "contact_structure": "Td, of 1T′ sheets", "contact_face": "(001)", "method": "One unstrained sheet on a slab of the contact, relaxed in r²SCAN+rVV10 by our DFT code, with 0.1 eV of Gaussian smearing, from a structure that the learned potential PET-MAD had chosen and relaxed. The free sheet's HSE06 band edges, with spin–orbit shifts from r²SCAN in VASP, are placed by the electrostatic potential at the sheet's innermost atoms. The values are the cells' weighted mean.", "check_against_measurements": {"summary": "Against published spectra of 18 monolayers on clean conductors (such as those of Bruix et al.), hole barriers were 0.20 eV off (root mean square, and 0.64 at worst), and the change from one channel to another 0.13 eV off, while three monolayer transistors' electron barriers (Xing et al. and Liu et al.) were 0.16 to 0.63 eV under the calculated ones. The change from one contact to another is much less sure: in those spectra it was 0.23 eV off, no better than predicting no change (0.20), and in devices, mostly of thicker flakes that were calculated as one sheet, it was 0.34 eV off against 0.42, a gain that rests on one laboratory's series, with only 5 of 14 large calculated changes measured at half their size or more. One more measured contact gave no result, as its relaxation didn't settle. A later comparison, with one spectrum each of MoSSe, WSSe, PtTe₂, phosphorene, arsenene and PbI₂ (such as that of Sakano et al.), was worse: their hole barriers were 0.38 eV off (0.73 for phosphorene), and a change of channel 0.41 eV, against 0.73 for predicting none. Beyond those, only the dichalcogenides of Mo and W, PtSe₂, InSe and GaSe were compared. The other properties, the metallic compounds and most of the other contacts weren't.", "properties": {"electron barrier": {"bar": "missed, with an error of 0.23 eV in a change of contact in spectra, against 0.20 for predicting no change, though it met the bar in devices and, over all the spectra, for a change of channel", "least_change_taken_as_resolved": "0.45 eV"}, "hole barrier": {"bar": "missed, with an error of 0.23 eV in a change of contact in spectra, against 0.20 for predicting no change, though it met the bar in devices and, over all the spectra, for a change of channel", "least_change_taken_as_resolved": "0.45 eV"}}, "failed": {"a barrier's change between two contacts, against spectra": "an error in a change of 0.23 eV, against a bar of 0.40 and 0.20 for predicting no change, though it beat that against devices"}}, "limits": "This is an ideal, clean and static contact to an undoped sheet, unlike a metal that is evaporated straight onto one. The free sheet's edges are moved rigidly, which leaves out the contact's screening of the gap and the mixing of their states. Barriers read from transistors can be far lower. Only pure Fe, Co and Ni have spin, and no charge density wave is looked for, though a contact's free top layer can relax into one. The sheet can shift one thin slab's work function by up to about 0.3 eV.", "notes": ["its edges are moved with the potential at its middle, so once carriers enter a band that lies on one side, the barriers can be off by about 0.3 eV"], "definitions": "The electron barrier is the sheet's conduction edge less the Fermi level, and the hole barrier the Fermi level less its valence edge. The spacing is between the two facing planes of atoms. The work of separation parts the two without letting either relax.", "free_sheet": {"structure": "Janus 2H", "lattice_A": [3.233, 3.233], "ionisation_energy_eV": 5.964, "electron_affinity_eV": 4.034}, "values": {"electron_barrier_eV": 0.717, "hole_barrier_eV": 1.213, "work_function_of_slab_underside_eV": 4.643, "vacuum_level_change_on_adding_sheet_eV": -0.596, "rigid_work_of_separation_J_per_m2": 0.271, "spacing_between_outer_planes_A": 3.427}, "cells": [{"contact_thickness": "2 layers", "contact_strains": [0.0228, -0.0379], "area_A2": 108.62, "weight": 0.623, "values": {"electron_barrier_eV": 0.678, "hole_barrier_eV": 1.252, "work_function_of_slab_underside_eV": 4.587, "vacuum_level_change_on_adding_sheet_eV": -0.579, "rigid_work_of_separation_J_per_m2": 0.272, "spacing_between_outer_planes_A": 3.43}, "largest_force_eV_per_A": 0.027, "structure_from_learned_potential": {"cell_A": [[-6.466, 0.0, 0.0], [0.0, -16.799, 0.0], [0.0, 0.0, 32.157]], "symbols": ["W", "S", "Se", "W", "S", "Se", "W", "S", "Se", "W", "S", "Se", "W", "S", "Se", "W", "S", "Se", "W", "S", "Se", "W", "S", "Se", "W", "S", "Se", "W", "S", "Se", "W", "S", "Se", "W", "S", "Se", "Te", "Te", "Te", "Te", "Te", "Te", "Te", "Te", "Te", "Te", "Mo", "Mo", "Mo", "Mo", "Mo", "Mo", "Mo", "Mo", "Mo", "Mo", "Te", "Te", "Te", "Te", "Te", "Te", "Te", "Te", "Te", "Te", "Te", "Te", "Te", "Te", "Te", "Te", "Te", "Te", "Te", "Te", "Mo", "Mo", "Mo", "Mo", "Mo", "Mo", "Mo", "Mo", "Mo", "Mo", "Te", "Te", "Te", "Te", "Te", "Te", "Te", "Te", "Te", "Te"], "positions_A": [[-5.173, -16.169, 23.447], [-5.169, -14.32, 21.901], [-5.171, -14.286, 25.122], [-1.944, -16.165, 23.445], [-1.936, -14.313, 21.894], [-1.94, -14.285, 25.122], [-3.556, -13.366, 23.415], [-3.561, -11.504, 21.876], [-3.558, -11.493, 25.102], [-5.175, -10.564, 23.404], [-5.17, -8.689, 21.885], [-5.172, -8.704, 25.108], [-0.324, -13.369, 23.417], [-0.325, -11.508, 21.88], [-0.325, -11.493, 25.102], [-1.943, -10.565, 23.402], [-1.934, -8.69, 21.881], [-1.94, -8.706, 25.108], [-3.555, -7.763, 23.417], [-3.558, -5.886, 21.906], [-3.556, -5.912, 25.135], [-5.172, -4.964, 23.448], [-5.165, -3.091, 21.937], [-5.17, -3.103, 25.156], [-0.324, -7.762, 23.419], [-0.326, -5.878, 21.915], [-0.325, -5.91, 25.134], [-1.944, -4.962, 23.446], [-1.937, -3.094, 21.924], [-1.94, -3.104, 25.157], [-3.552, -2.163, 23.46], [-3.557, -0.307, 21.918], [-3.556, -0.291, 25.15], [-0.326, -2.169, 23.463], [-0.327, -0.313, 21.933], [-0.325, -0.292, 25.15], [0.409, 0.017, 18.496], [0.363, -3.358, 18.503], [0.401, -6.727, 18.496], [0.386, -10.074, 18.494], [0.374, -13.426, 18.493], [-2.86, -15.109, 17.919], [-2.854, -1.678, 17.933], [-2.856, -5.03, 17.925], [-2.862, -8.396, 17.916], [-2.858, -11.756, 17.909], [-5.372, -15.107, 16.515], [-5.372, -1.681, 16.528], [-5.373, -5.031, 16.526], [-5.371, -8.399, 16.511], [-5.376, -11.755, 16.514], [-1.235, 0.002, 16.347], [-1.239, -3.356, 16.339], [-1.236, -6.716, 16.343], [-1.238, -10.075, 16.333], [-1.239, -13.436, 16.33], [-3.75, -0.001, 14.959], [-3.753, -3.356, 14.956], [-3.75, -6.712, 14.956], [-3.751, -10.077, 14.946], [-3.753, -13.436, 14.945], [-0.54, -15.122, 14.36], [-0.532, -1.675, 14.367], [-0.534, -5.036, 14.366], [-0.541, -8.392, 14.359], [-0.538, -11.755, 14.355], [-4.591, -15.119, 11.127], [-4.591, -1.68, 11.127], [-4.591, -5.04, 11.127], [-4.591, -8.4, 11.127], [-4.591, -11.759, 11.127], [-1.327, 0.0, 10.545], [-1.327, -3.36, 10.545], [-1.327, -6.72, 10.545], [-1.327, -10.08, 10.545], [-1.327, -13.439, 10.545], [-5.253, 0.0, 9.143], [-5.253, -3.36, 9.143], [-5.253, -6.72, 9.143], [-5.253, -10.08, 9.143], [-5.253, -13.439, 9.143], [-2.926, -15.119, 8.978], [-2.926, -1.68, 8.978], [-2.926, -5.04, 8.978], [-2.926, -8.4, 8.978], [-2.926, -11.759, 8.978], [-0.388, -15.119, 7.557], [-0.388, -1.68, 7.557], [-0.388, -5.04, 7.557], [-0.388, -8.4, 7.557], [-0.388, -11.759, 7.557], [-3.579, 0.0, 7.0], [-3.579, -3.36, 7.0], [-3.579, -6.72, 7.0], [-3.579, -10.08, 7.0], [-3.579, -13.439, 7.0]]}, "structure_after_dft": {"cell_A": [[-6.466, 0.0, 0.0], [0.0, -16.799, 0.0], [0.0, 0.0, 32.157]], "symbols": ["W", "S", "Se", "W", "S", "Se", "W", "S", "Se", "W", "S", "Se", "W", "S", "Se", "W", "S", "Se", "W", "S", "Se", "W", "S", "Se", "W", "S", "Se", "W", "S", "Se", "W", "S", "Se", "W", "S", "Se", "Te", "Te", "Te", "Te", "Te", "Te", "Te", "Te", "Te", "Te", "Mo", "Mo", "Mo", "Mo", "Mo", "Mo", "Mo", "Mo", "Mo", "Mo", "Te", "Te", "Te", "Te", "Te", "Te", "Te", "Te", "Te", "Te", "Te", "Te", "Te", "Te", "Te", "Te", "Te", "Te", "Te", "Te", "Mo", "Mo", "Mo", "Mo", "Mo", "Mo", "Mo", "Mo", "Mo", "Mo", "Te", "Te", "Te", "Te", "Te", "Te", "Te", "Te", "Te", "Te"], "positions_A": [[-5.171, -16.17, 23.409], [-5.166, -14.321, 21.86], [-5.169, -14.284, 25.083], [-1.943, -16.162, 23.407], [-1.936, -14.312, 21.849], [-1.938, -14.281, 25.084], [-3.552, -13.364, 23.375], [-3.559, -11.503, 21.828], [-3.557, -11.489, 25.059], [-5.172, -10.563, 23.358], [-5.167, -8.684, 21.837], [-5.17, -8.702, 25.062], [-0.321, -13.368, 23.376], [-0.325, -11.509, 21.835], [-0.323, -11.491, 25.058], [-1.941, -10.563, 23.358], [-1.935, -8.688, 21.832], [-1.936, -8.704, 25.064], [-3.551, -7.76, 23.373], [-3.557, -5.882, 21.858], [-3.556, -5.912, 25.093], [-5.17, -4.962, 23.405], [-5.161, -3.086, 21.897], [-5.168, -3.104, 25.117], [-0.322, -7.76, 23.372], [-0.328, -5.872, 21.873], [-0.324, -5.909, 25.092], [-1.944, -4.959, 23.405], [-1.938, -3.09, 21.88], [-1.938, -3.105, 25.118], [-3.549, -2.16, 23.422], [-3.556, -0.305, 21.875], [-3.555, -0.289, 25.113], [-0.323, -2.168, 23.423], [-0.33, -0.311, 21.897], [-0.325, -0.292, 25.112], [0.376, 0.012, 18.427], [0.335, -3.36, 18.429], [0.369, -6.732, 18.432], [0.361, -10.074, 18.432], [0.346, -13.43, 18.43], [-2.942, -15.112, 17.885], [-2.939, -1.681, 17.889], [-2.938, -5.033, 17.888], [-2.944, -8.399, 17.884], [-2.938, -11.759, 17.881], [-5.421, -15.109, 16.453], [-5.423, -1.678, 16.46], [-5.424, -5.042, 16.463], [-5.42, -8.401, 16.451], [-5.423, -11.754, 16.458], [-1.322, 0.004, 16.315], [-1.324, -3.359, 16.304], [-1.322, -6.718, 16.314], [-1.321, -10.078, 16.31], [-1.322, -13.435, 16.303], [-3.8, 0.002, 14.899], [-3.806, -3.36, 14.898], [-3.799, -6.716, 14.898], [-3.799, -10.079, 14.894], [-3.802, -13.433, 14.892], [-0.646, -15.119, 14.33], [-0.643, -1.675, 14.333], [-0.64, -5.041, 14.333], [-0.648, -8.396, 14.331], [-0.64, -11.755, 14.329], [-4.591, -15.119, 11.224], [-4.591, -1.68, 11.224], [-4.591, -5.04, 11.224], [-4.591, -8.4, 11.224], [-4.591, -11.759, 11.224], [-1.327, 0.0, 10.644], [-1.327, -3.36, 10.644], [-1.327, -6.72, 10.644], [-1.327, -10.08, 10.644], [-1.327, -13.439, 10.644], [-5.253, 0.0, 9.244], [-5.253, -3.36, 9.244], [-5.253, -6.72, 9.244], [-5.253, -10.08, 9.244], [-5.253, -13.439, 9.244], [-2.926, -15.119, 9.078], [-2.926, -1.68, 9.078], [-2.926, -5.04, 9.078], [-2.926, -8.4, 9.078], [-2.926, -11.759, 9.078], [-0.388, -15.119, 7.67], [-0.388, -1.68, 7.67], [-0.388, -5.04, 7.67], [-0.388, -8.4, 7.67], [-0.388, -11.759, 7.67], [-3.579, 0.0, 7.1], [-3.579, -3.36, 7.1], [-3.579, -6.72, 7.1], [-3.579, -10.08, 7.1], [-3.579, -13.439, 7.1]]}}, {"contact_thickness": "2 layers", "contact_strains": [0.0228, 0.0021], "area_A2": 181.04, "weight": 0.378, "values": {"electron_barrier_eV": 0.78, "hole_barrier_eV": 1.15, "work_function_of_slab_underside_eV": 4.735, "vacuum_level_change_on_adding_sheet_eV": -0.625, "rigid_work_of_separation_J_per_m2": 0.269, "spacing_between_outer_planes_A": 3.422}, "largest_force_eV_per_A": 0.027, "structure_from_learned_potential": {"cell_A": [[-6.466, 0.0, 0.0], [0.0, -27.999, 0.0], [0.0, 0.0, 31.787]], "symbols": ["W", "S", "Se", "W", "S", "Se", "W", "S", "Se", "W", "S", "Se", "W", "S", "Se", "W", "S", "Se", "W", "S", "Se", "W", "S", "Se", "W", "S", "Se", "W", "S", "Se", "W", "S", "Se", "W", "S", "Se", "W", "S", "Se", "W", "S", "Se", "W", "S", "Se", "W", "S", "Se", "W", "S", "Se", "W", "S", "Se", "W", "S", "Se", "W", "S", "Se", "Te", "Te", "Te", "Te", "Te", "Te", "Te", "Te", "Te", "Te", "Te", "Te", "Te", "Te", "Te", "Te", "Mo", "Mo", "Mo", "Mo", "Mo", "Mo", "Mo", "Mo", "Mo", "Mo", "Mo", "Mo", "Mo", "Mo", "Mo", "Mo", "Te", "Te", "Te", "Te", "Te", "Te", "Te", "Te", "Te", "Te", "Te", "Te", "Te", "Te", "Te", "Te", "Te", "Te", "Te", "Te", "Te", "Te", "Te", "Te", "Te", "Te", "Te", "Te", "Te", "Te", "Te", "Te", "Mo", "Mo", "Mo", "Mo", "Mo", "Mo", "Mo", "Mo", "Mo", "Mo", "Mo", "Mo", "Mo", "Mo", "Mo", "Mo", "Te", "Te", "Te", "Te", "Te", "Te", "Te", "Te", "Te", "Te", "Te", "Te", "Te", "Te", "Te", "Te"], "positions_A": [[-9.136, -43.417, 23.075], [-9.131, -41.548, 21.555], [-9.134, -41.561, 24.787], [-5.899, -43.419, 23.078], [-5.893, -41.544, 21.568], [-5.898, -41.558, 24.786], [-7.519, -40.623, 23.095], [-7.523, -38.762, 21.572], [-7.52, -38.75, 24.786], [-9.139, -37.82, 23.084], [-9.13, -35.962, 21.539], [-9.134, -35.944, 24.768], [-4.28, -40.617, 23.091], [-4.285, -38.757, 21.554], [-4.284, -38.75, 24.787], [-5.901, -37.824, 23.086], [-5.897, -35.97, 21.545], [-5.9, -35.945, 24.767], [-7.517, -35.022, 23.065], [-7.518, -33.158, 21.532], [-7.518, -33.152, 24.755], [-9.136, -32.22, 23.058], [-9.129, -30.346, 21.538], [-9.134, -30.362, 24.766], [-4.284, -35.021, 23.063], [-4.288, -33.155, 21.529], [-4.285, -33.152, 24.755], [-5.902, -32.219, 23.06], [-5.897, -30.342, 21.544], [-5.9, -30.359, 24.766], [-7.518, -29.419, 23.077], [-7.521, -27.542, 21.57], [-7.519, -27.558, 24.785], [-9.139, -26.617, 23.091], [-9.13, -24.758, 21.554], [-9.133, -24.75, 24.786], [-4.282, -29.418, 23.074], [-4.284, -27.549, 21.554], [-4.283, -27.561, 24.786], [-5.898, -26.622, 23.094], [-5.891, -24.761, 21.568], [-5.897, -24.749, 24.786], [-7.517, -23.825, 23.086], [-7.517, -21.972, 21.547], [-7.517, -21.946, 24.767], [-9.135, -21.021, 23.062], [-9.125, -19.156, 21.527], [-9.132, -19.153, 24.755], [-4.279, -23.82, 23.083], [-4.285, -21.961, 21.538], [-4.283, -21.944, 24.767], [-5.9, -21.022, 23.064], [-5.897, -19.158, 21.53], [-5.898, -19.152, 24.755], [-7.516, -18.22, 23.059], [-7.518, -16.341, 21.546], [-7.517, -16.361, 24.767], [-4.282, -18.221, 23.057], [-4.286, -16.349, 21.538], [-4.283, -16.364, 24.767], [-0.333, 0.001, 18.154], [-0.363, -3.493, 18.163], [-0.366, -6.982, 18.164], [-0.329, -10.478, 18.156], [-0.383, -13.994, 18.161], [-0.352, -17.496, 18.159], [-0.348, -20.977, 18.158], [-0.389, -24.483, 18.161], [-3.615, -26.23, 17.584], [-3.616, -1.743, 17.581], [-3.617, -5.239, 17.575], [-3.615, -8.733, 17.582], [-3.612, -12.243, 17.588], [-3.619, -15.734, 17.574], [-3.624, -19.238, 17.574], [-3.618, -22.742, 17.577], [-6.149, -26.23, 16.22], [-6.146, -1.753, 16.213], [-6.15, -5.241, 16.217], [-6.144, -8.728, 16.215], [-6.146, -12.248, 16.221], [-6.153, -15.739, 16.218], [-6.15, -19.238, 16.207], [-6.154, -22.742, 16.219], [-2.011, 0.011, 16.035], [-2.012, -3.494, 16.026], [-2.012, -6.988, 16.025], [-2.008, -10.492, 16.037], [-2.017, -13.99, 16.021], [-2.015, -17.489, 16.028], [-2.014, -20.992, 16.029], [-2.018, -24.49, 16.019], [-4.539, 0.009, 14.712], [-4.538, -3.496, 14.701], [-4.538, -6.988, 14.701], [-4.537, -10.492, 14.714], [-4.545, -13.992, 14.702], [-4.542, -17.488, 14.702], [-4.542, -20.995, 14.704], [-4.547, -24.489, 14.7], [-1.338, -26.243, 14.082], [-1.345, -1.738, 14.084], [-1.338, -5.239, 14.078], [-1.342, -8.743, 14.085], [-1.337, -12.235, 14.084], [-1.341, -15.74, 14.079], [-1.351, -19.239, 14.079], [-1.34, -22.736, 14.079], [-4.591, -26.249, 11.078], [-4.591, -1.75, 11.078], [-4.591, -5.25, 11.078], [-4.591, -8.75, 11.078], [-4.591, -12.249, 11.078], [-4.591, -15.749, 11.078], [-4.591, -19.249, 11.078], [-4.591, -22.749, 11.078], [-1.327, 0.0, 10.458], [-1.327, -3.5, 10.458], [-1.327, -7.0, 10.458], [-1.327, -10.499, 10.458], [-1.327, -13.999, 10.458], [-1.327, -17.499, 10.458], [-1.327, -20.999, 10.458], [-1.327, -24.499, 10.458], [-5.253, 0.0, 9.13], [-5.253, -3.5, 9.13], [-5.253, -7.0, 9.13], [-5.253, -10.499, 9.13], [-5.253, -13.999, 9.13], [-5.253, -17.499, 9.13], [-5.253, -20.999, 9.13], [-5.253, -24.499, 9.13], [-2.926, -26.249, 8.943], [-2.926, -1.75, 8.943], [-2.926, -5.25, 8.943], [-2.926, -8.75, 8.943], [-2.926, -12.249, 8.943], [-2.926, -15.749, 8.943], [-2.926, -19.249, 8.943], [-2.926, -22.749, 8.943], [-0.388, -26.249, 7.579], [-0.388, -1.75, 7.579], [-0.388, -5.25, 7.579], [-0.388, -8.75, 7.579], [-0.388, -12.249, 7.579], [-0.388, -15.749, 7.579], [-0.388, -19.249, 7.579], [-0.388, -22.749, 7.579], [-3.579, 0.0, 7.0], [-3.579, -3.5, 7.0], [-3.579, -7.0, 7.0], [-3.579, -10.499, 7.0], [-3.579, -13.999, 7.0], [-3.579, -17.499, 7.0], [-3.579, -20.999, 7.0], [-3.579, -24.499, 7.0]]}, "structure_after_dft": {"cell_A": [[-6.466, 0.0, 0.0], [0.0, -27.999, 0.0], [0.0, 0.0, 31.787]], "symbols": ["W", "S", "Se", "W", "S", "Se", "W", "S", "Se", "W", "S", "Se", "W", "S", "Se", "W", "S", "Se", "W", "S", "Se", "W", "S", "Se", "W", "S", "Se", "W", "S", "Se", "W", "S", "Se", "W", "S", "Se", "W", "S", "Se", "W", "S", "Se", "W", "S", "Se", "W", "S", "Se", "W", "S", "Se", "W", "S", "Se", "W", "S", "Se", "W", "S", "Se", "Te", "Te", "Te", "Te", "Te", "Te", "Te", "Te", "Te", "Te", "Te", "Te", "Te", "Te", "Te", "Te", "Mo", "Mo", "Mo", "Mo", "Mo", "Mo", "Mo", "Mo", "Mo", "Mo", "Mo", "Mo", "Mo", "Mo", "Mo", "Mo", "Te", "Te", "Te", "Te", "Te", "Te", "Te", "Te", "Te", "Te", "Te", "Te", "Te", "Te", "Te", "Te", "Te", "Te", "Te", "Te", "Te", "Te", "Te", "Te", "Te", "Te", "Te", "Te", "Te", "Te", "Te", "Te", "Mo", "Mo", "Mo", "Mo", "Mo", "Mo", "Mo", "Mo", "Mo", "Mo", "Mo", "Mo", "Mo", "Mo", "Mo", "Mo", "Te", "Te", "Te", "Te", "Te", "Te", "Te", "Te", "Te", "Te", "Te", "Te", "Te", "Te", "Te", "Te"], "positions_A": [[-9.137, -43.416, 23.063], [-9.132, -41.545, 21.539], [-9.132, -41.561, 24.777], [-5.898, -43.417, 23.064], [-5.889, -41.538, 21.557], [-5.896, -41.559, 24.776], [-7.517, -40.623, 23.084], [-7.525, -38.761, 21.563], [-7.52, -38.75, 24.778], [-9.138, -37.817, 23.075], [-9.13, -35.961, 21.522], [-9.131, -35.941, 24.757], [-4.276, -40.615, 23.083], [-4.284, -38.756, 21.54], [-4.283, -38.748, 24.779], [-5.899, -37.825, 23.076], [-5.894, -35.972, 21.532], [-5.898, -35.945, 24.756], [-7.514, -35.023, 23.051], [-7.518, -33.157, 21.516], [-7.516, -33.151, 24.741], [-9.135, -32.219, 23.044], [-9.13, -30.345, 21.521], [-9.13, -30.362, 24.754], [-4.28, -35.019, 23.051], [-4.287, -33.154, 21.51], [-4.285, -33.15, 24.743], [-5.9, -32.218, 23.044], [-5.894, -30.336, 21.528], [-5.898, -30.359, 24.753], [-7.517, -29.418, 23.063], [-7.525, -27.538, 21.56], [-7.519, -27.559, 24.776], [-9.139, -26.615, 23.083], [-9.132, -24.757, 21.54], [-9.132, -24.748, 24.778], [-4.278, -29.416, 23.063], [-4.284, -27.546, 21.539], [-4.283, -27.562, 24.777], [-5.897, -26.622, 23.084], [-5.889, -24.761, 21.559], [-5.895, -24.75, 24.777], [-7.515, -23.826, 23.075], [-7.52, -21.974, 21.535], [-7.517, -21.946, 24.755], [-9.134, -21.02, 23.05], [-9.128, -19.155, 21.51], [-9.13, -19.151, 24.742], [-4.277, -23.817, 23.074], [-4.286, -21.962, 21.521], [-4.284, -21.941, 24.756], [-5.9, -21.023, 23.05], [-5.896, -19.157, 21.513], [-5.899, -19.152, 24.74], [-7.515, -18.219, 23.043], [-7.52, -16.337, 21.531], [-7.517, -16.36, 24.753], [-4.28, -18.22, 23.044], [-4.285, -16.346, 21.521], [-4.284, -16.363, 24.755], [-0.316, -0.012, 18.108], [-0.337, -3.502, 18.115], [-0.342, -6.993, 18.11], [-0.314, -10.489, 18.107], [-0.353, -14.004, 18.108], [-0.328, -17.508, 18.118], [-0.319, -20.985, 18.114], [-0.36, -24.492, 18.109], [-3.614, -26.244, 17.55], [-3.618, -1.752, 17.549], [-3.613, -5.25, 17.542], [-3.617, -8.745, 17.548], [-3.614, -12.25, 17.55], [-3.613, -15.746, 17.548], [-3.62, -19.246, 17.549], [-3.614, -22.751, 17.548], [-6.143, -26.246, 16.182], [-6.138, -1.761, 16.172], [-6.144, -5.245, 16.177], [-6.139, -8.742, 16.172], [-6.141, -12.248, 16.179], [-6.144, -15.758, 16.182], [-6.138, -19.243, 16.171], [-6.144, -22.742, 16.182], [-2.009, -0.003, 15.996], [-2.01, -3.498, 15.99], [-2.01, -6.998, 15.986], [-2.009, -10.494, 15.996], [-2.012, -14.0, 15.985], [-2.01, -17.5, 15.996], [-2.009, -20.993, 15.998], [-2.014, -24.496, 15.984], [-4.535, 0.001, 14.666], [-4.535, -3.501, 14.657], [-4.537, -6.995, 14.66], [-4.534, -10.498, 14.663], [-4.542, -14.0, 14.666], [-4.534, -17.496, 14.66], [-4.534, -20.998, 14.664], [-4.544, -24.496, 14.664], [-1.35, -26.251, 14.053], [-1.353, -1.748, 14.049], [-1.351, -5.248, 14.048], [-1.352, -8.749, 14.047], [-1.351, -12.246, 14.052], [-1.349, -15.752, 14.051], [-1.355, -19.248, 14.05], [-1.351, -22.742, 14.052], [-4.591, -26.249, 11.129], [-4.591, -1.75, 11.129], [-4.591, -5.25, 11.129], [-4.591, -8.75, 11.129], [-4.591, -12.249, 11.129], [-4.591, -15.749, 11.129], [-4.591, -19.249, 11.129], [-4.591, -22.749, 11.129], [-1.327, 0.0, 10.513], [-1.327, -3.5, 10.513], [-1.327, -7.0, 10.513], [-1.327, -10.499, 10.513], [-1.327, -13.999, 10.513], [-1.327, -17.499, 10.513], [-1.327, -20.999, 10.513], [-1.327, -24.499, 10.513], [-5.253, 0.0, 9.188], [-5.253, -3.5, 9.188], [-5.253, -7.0, 9.188], [-5.253, -10.499, 9.188], [-5.253, -13.999, 9.188], [-5.253, -17.499, 9.188], [-5.253, -20.999, 9.188], [-5.253, -24.499, 9.188], [-2.926, -26.249, 8.994], [-2.926, -1.75, 8.994], [-2.926, -5.25, 8.994], [-2.926, -8.75, 8.994], [-2.926, -12.249, 8.994], [-2.926, -15.749, 8.994], [-2.926, -19.249, 8.994], [-2.926, -22.749, 8.994], [-0.388, -26.249, 7.64], [-0.388, -1.75, 7.64], [-0.388, -5.25, 7.64], [-0.388, -8.75, 7.64], [-0.388, -12.249, 7.64], [-0.388, -15.749, 7.64], [-0.388, -19.249, 7.64], [-0.388, -22.749, 7.64], [-3.579, 0.0, 7.056], [-3.579, -3.5, 7.056], [-3.579, -7.0, 7.056], [-3.579, -10.499, 7.056], [-3.579, -13.999, 7.056], [-3.579, -17.499, 7.056], [-3.579, -20.999, 7.056], [-3.579, -24.499, 7.056]]}}], "notes_on_the_results": {"notes": ["the sheet is polar, so its ionisation energy and affinity are those of the side that faces the contact; on the free sheet's far side the vacuum level differs from that side's by −0.71 eV, in r²SCAN"]}, "run_times": ["starting structure from the learned potential PET-MAD, 2 runs (96 to 156 atoms): 56 to 89 s each on 16 vCPUs (AMD EPYC).", "r²SCAN+rVV10 relaxation in our DFT code, 2 runs (96 to 156 atoms): 574 to 4,986 s each on 60 vCPUs (AMD EPYC, Intel Xeon).", "r²SCAN+rVV10 single point in our DFT code, 2 runs (96 to 156 atoms): 158 to 418 s each on 60 vCPUs (AMD EPYC, Intel Xeon).", "r²SCAN+rVV10 single points on the whole and its two parts in our DFT code, 2 runs (96 to 156 atoms): 302 to 698 s each on 60 vCPUs (AMD EPYC, Intel Xeon)."]}